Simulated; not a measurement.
{"formula": "CePO4", "space_group": "P2_1/c", "property": "relaxed structure and ground state", "method": {"name": "rev-vdW-DF2", "program": "VASP 6.6.1", "in_general": "The crystal is relaxed with density functional theory in VASP, a plane-wave PAW code, using rev-vdW-DF2, a nonlocal van der Waals functional, with spin. DFT starts from a learned potential's guess (PET-MAD or PET-OMat) where that lies near the starting structure, and from the starting structure too where the guess goes far. A few collinear magnetic orders are tried wherever a moment survives, and the relaxation keeps the starting symmetry unless such an order lowers it. All this is at 0 K, for perfectly ordered crystals, without zero-point energy, spin–orbit coupling or a Hubbard U. VASP gives the energies, forces and stresses, and our own optimiser moves the atoms and the cell, with the stress corrected for the finite cutoff.", "caveats": ["A partly filled f shell can have several states, which VASP didn't search, so this one may not be the lowest. We haven't tested this functional against measurements on such crystals."]}, "notes": ["Ce's 4f electrons are in the valence. Functionals often place such levels poorly, and we haven't tested rev-vdW-DF2 on them.", "A partly filled f shell can have several states, which VASP didn't search, so this one may not be the lowest. We haven't tested this functional against measurements on such crystals."], "caution": "Some of these results are doubtful; see the notes after them.", "values": {"volume_Å3_per_atom": 12.58, "density_g_per_cm3": 5.17, "formation_energy_eV_per_atom": -3.055, "band_gap_eV": 0.14, "least_direct_gap_eV": 0.14, "magnetic_order": "ferromagnetic", "net_spin_moment_μB_per_formula_unit": 1.0, "largest_atomic_spin_moment_μB": 0.94}, "structure": {"cell": {"a": 6.48, "b": 7.037, "c": 8.223, "beta": 126.36}, "sites": [["Ce", "4e", 0.1822, 0.1587, 0.2837], ["P", "4e", 0.3085, 0.6634, 0.1953], ["O", "4e", 0.116, 0.6672, 0.6172], ["O", "4e", 0.193, 0.5059, 0.2506], ["O", "4e", 0.3328, 0.6062, 0.025], ["O", "4e", 0.4141, 0.2139, 0.1266]], "relaxed_in": "rev-vdW-DF2", "starting_structure": "a measured one from the Crystallography Open Database", "before_relaxation": {"space_group": "P2_1/c", "cell": {"a": 6.465, "b": 7.016, "c": 8.215, "beta": 126.52}, "sites": [["Ce", "4e", 0.1817, 0.1591, 0.2818], ["P", "4e", 0.3077, 0.6635, 0.1953], ["O", "4e", 0.1171, 0.668, 0.6189], ["O", "4e", 0.195, 0.5055, 0.2492], ["O", "4e", 0.3297, 0.6054, 0.0255], ["O", "4e", 0.416, 0.2164, 0.1268]]}}, "measured": ["Measured at an unlisted temperature: a = 6.465 Å, b = 7.016 Å, c = 8.215 Å and β = 126.52° (Ni et al., American Mineralogist 80, 21, 1995; COD 9001648). The relaxed volume is 0.8% larger. In the measured cell, the relaxed fractional coordinates put every atom within 0.03 Å of its measured place."], "notes_on_the_results": {"notes": ["Relaxed CePO₄: space group P2_1/c, 24 atoms in the primitive cell, 12.58 Å³ per atom, 5.17 g/cm³", "Neighbours: Ce has 9 O at 2.45 to 2.79 Å [1 more O at 3.21 Å]. P has 4 O (1 at 1.54, 2 at 1.55 and 1 at 1.56 Å). O1 has 1 P at 1.56 Å and 3 Ce (1 at 2.57, 1 at 2.66 and 1 at 2.79 Å). O2 has 1 P at 1.55 Å and 2 Ce at 2.46 and 2.52 Å. O3 has 1 P at 1.55 Å and 2 Ce at 2.46 and 2.57 Å. O4 has 1 P at 1.54 Å and 2 Ce at 2.45 and 2.53 Å.", "Formation energy: −3.055 eV per atom, from fcc Ce (space group Fm-3m), black P (space group Cmce; measured enthalpies usually start from red P or else from white P, which lies higher) and O₂ molecules.", "Magnetism: undecided, since the lowest states are too close to rank with confidence. The results here are for one of them, which is ferromagnetic, with a net moment of 1.00 μB per formula unit (μ₀M = 0.154 T). The moments within atomic spheres, whose radii are about 0.4 of each atom's shortest bond and so grow with it, are Ce 0.94 μB.", "This is the lowest state found from nine collinear starts. On the structure relaxed from parallel spins, rougher runs with fewer k-points give the states these energies in meV per Ce, by the share of Ce–Ce pairs that are opposed: parallel, 0; none at 4.09 Å, all at 4.15 Å, none at 4.31 Å and all at 5.38 Å, +1.1; none at 4.09 Å, none at 4.15 Å, all at 4.31 Å and none at 5.38 Å, +1.3; half at 4.09 Å, none at 4.15 Å, half at 4.31 Å and half at 5.38 Å, +1.9; all at 4.09 Å, none at 4.15 Å, all at 4.31 Å and all at 5.38 Å, +2.8. The list leaves out further states, from +3.1 up.", "Band gap (rev-vdW-DF2): 0.14 eV, direct, at the zone-boundary point k = (0.5, 0, 0). Both edges belong to the majority spin. Here k is in the reciprocal axes of the conventional cell."]}, "run_times": {"this_calculation": ["The learned potential PET-MAD, first guess at the structure, which DFT may not use (24 atoms): 14 s on 4 vCPUs (AMD EPYC).", "VASP, rev-vdW-DF2 single point, 15 runs: from 90 s (24 atoms, 36 k-points, light settings) to 2.6 h (48 atoms, 16 k-points, spin-polarised, light settings) on 32 vCPUs, summing to 4.7 h.", "The learned potential PET-OMat, finite-difference Hessian to precondition DFT's relaxation (24 atoms): 14 s on 4 vCPUs (AMD EPYC).", "VASP, rev-vdW-DF2 relaxation (24 atoms, 36 k-points, spin-polarised, 3 steps): 16 min on 32 vCPUs (Intel Xeon).", "VASP, rev-vdW-DF2 single point with band energies (24 atoms, 72 k-points, bands at 189 k-points, spin-polarised): 22 min on 32 vCPUs (AMD EPYC).", "Together these used 172 vCPU-hours."]}}